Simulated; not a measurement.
{"formula": "Y2Ni4SnGe3", "space_group": "P-4m2", "property": "Bader charges", "method": {"name": "r²SCAN, with Bader's analysis of the density", "program": "our DFT code", "known_error": "In our tests on over 100 crystals, our DFT code's and VASP's mean charges of an element differed by 0.01 e in the median, and by about 0.3 e at most, in perchlorates, where our DFT code's match a calculation with all the electrons."}, "notes": ["Sites are numbered by element in the order of the structure's list, and are given only where an element's atoms differ by 0.05 e or more.", "A Bader charge is not an oxidation state: in a salt it's usually smaller, and in an alloy it also counts how the atoms share the space.", "Our own script averages the atoms' charges, and gives any maximum of the density on a bond between two like atoms of a non-metal or metalloid to those atoms.", "Electrons between the atoms, as in an electride, count as an atom's unless the density has a maximum there.", "The values leave out spin–orbit coupling."], "structure": {"cell": {"a": 4.09, "c": 9.888}, "sites": [["Y", "2g", 0, 0.5, 0.2357], ["Ni", "1a", 0, 0, 0], ["Ni", "1b", 0.5, 0.5, 0], ["Ni", "2g", 0, 0.5, 0.6416], ["Sn", "1c", 0.5, 0.5, 0.5], ["Ge", "1d", 0, 0, 0.5], ["Ge", "2g", 0, 0.5, 0.8762]], "relaxed_in": "r²SCAN", "starting_structure": "a calculated one from the Alexandria database"}, "values": {"mean_charges_e": {"Y": 1.75, "Ni": -0.55, "Sn": 0.1, "Ge": -0.46}, "charges_of_unlike_sites_e": {"Ni1": -0.4, "Ni2": -0.4, "Ni3": -0.71, "Ge1": -0.36, "Ge2": -0.51}, "mean_basin_volumes_Å3": {"Y": 15.3, "Ni": 15.0, "Sn": 19.6, "Ge": 18.3}}, "ground_state": {"method": "r²SCAN", "program": "our DFT code", "energy_above_hull_meV_per_atom": 24, "magnetic_order": "none"}, "run_times": {"this_property": ["Our DFT code, r²SCAN single point with Bader charges (10 atoms, 576 k-points): 65 s on 4 vCPUs (AMD EPYC)."]}}